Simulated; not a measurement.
{"formula": "CuWO4", "space_group": "P-1", "property": "a calculation that gave no result", "of": {"calculation": "a search for hops corrected by DFT", "settings": {"ion": "Cu", "by": "interstitial", "directions": 1}}, "method": {"name": "a search for hops corrected by DFT, for the crystal as relaxed in r²SCAN", "program": "UPET 0.3.1, and the DFT code"}, "notes": ["The remaining notes are on the crystal's structure and ground state.", "r²SCAN can choose the wrong magnetic order, or give one to a crystal that really has none."], "caution": "The crystal's structure or ground state is in some doubt; see the notes after the results.", "structure": {"cell": {"a": 4.72, "b": 4.874, "c": 5.874, "alpha": 87.78, "beta": 82.03, "gamma": 86.96}, "sites": [["Cu", "2i", 0.0065, 0.2476, 0.3447], ["W", "2i", 0.4779, 0.2551, 0.8279], ["O", "2i", 0.2348, 0.9036, 0.3806], ["O", "2i", 0.2491, 0.4297, 0.649], ["O", "2i", 0.2832, 0.9485, 0.911], ["O", "2i", 0.2858, 0.4289, 0.1206]], "relaxed_in": "r²SCAN", "starting_structure": "a measured one from the Crystallography Open Database"}, "ground_state": {"method": "r²SCAN", "program": "dft", "energy_above_hull_meV_per_atom": 4, "magnetic_order": "antiferromagnetic"}, "notes_on_the_results": {"notes": ["No barrier is given for interstitial Cu, since one candidate hop's saddle wasn't reached or wasn't sought, and the learned potential's rough energy halfway along it, 0.57 eV in this supercell, leaves open that this hop gives a lower path, once 0.30 eV is allowed for that energy's error. The search ran in the learned potential PET-OMat, in a supercell of 96 atoms that repeats every 10.4 Å, with the crystal's lattice held. The interstitial is made by adding Cu²⁺, against a uniform background charge. As the potential relaxes it in this supercell, without DFT, the interstitial can rest in several forms. Form A is at (0.49, 0.23, 0.39), with 6 O at 1.98 to 2.30 Å, 3 W at 2.79 to 2.88 Å and 2 Cu at 2.61 Å. Form B, which is 0.03 eV higher, is at (0.00, 0.77, 0.09), with 4 O at 1.87 to 1.99 Å, 2 more O at 2.36 to 2.43 Å, 2 W at 2.61 to 2.75 Å and 3 Cu at 2.75 to 2.95 Å. Form C, which is 0.29 eV higher, is at (0.00, 0.50, 0.00), with 4 O at 1.87 to 2.01 Å, 2 more O at 2.52 to 2.57 Å, 4 W at 2.78 to 3.25 Å and 2 Cu at 2.56 Å. In r²SCAN, form B is the lowest, and form C is 0.36 eV higher and form A is 0.46 eV higher. Energies are counted from the interstitial's lowest form, and the potential's values, in the same supercell, are in brackets. Those values, all of the potential's other figures below and the lengths of the hops come from structures that the potential relaxed and DFT didn't. The potential's figures are counted from its own lowest form, which it puts 0.03 eV below the one that is lowest in r²SCAN. The interstitial's hops calculated in r²SCAN are one from form B to form C, of 1.40 Å in the bc plane, with its saddle at 0.62 eV (0.42); one from form B to form A, in which 2 atoms move together, by 2.56 and 2.32 Å, at 1.00 eV (0.59); one from form C to form A, in which 2 atoms move together, by 2.34 and 2.32 Å, at 1.00 eV (0.58); one from form B to form B, of 2.48 Å in the bc plane, at 1.12 eV (0.56); one from form A to form A, of 2.53 Å along [0 2 −1], at 1.19 eV (0.37); one from form A to form A, in which 2 atoms move together, by 2.44 and 2.32 Å, at 1.26 eV (0.41); one from form B to form B, in which 2 atoms move together, by 3.31 and 2.84 Å, at 1.32 eV (0.73); one from form B to form C, in which 2 atoms move together, by 3.31 and 2.32 Å, at 1.32 eV (0.72); one from form B to form A, of 3.57 Å along [1 0 −1], at 1.47 eV (0.68). The potential's own energies, on structures that it relaxed and DFT didn't, give 0.41 eV in this supercell. Taken as they stand, DFT's give a path along b at 1.12 eV. That figure is at best an upper limit, and doesn't count as a value. For such a defect a potential can be much farther from DFT than for a simple ion in a salt. In the supercell the potential has 0.41 eV for the saddle that limits its own easiest path, and on the same structures, with no atom moved, a second potential, MACE-MPA-0, has 0.21 eV.", "The remaining notes are on the crystal's structure and ground state.", "Without a U, the gap in r²SCAN of a compound with moments on an open d shell can be several times too narrow."]}, "run_times": {"this_calculation": ["The learned potential PET-OMat, relaxations and nudged elastic bands for an interstitial's hops, then single points of the smaller cell in MACE-MPA-0 (97 atoms, at least 30 paths, minima and saddles relaxed again with 289 atoms): 71 min on 16 vCPUs (AMD EPYC).", "The learned potential PET-OMat, finite-difference Hessian to precondition DFT's steps, 12 runs (97 atoms): 63 to 85 s each on 4 vCPUs (AMD EPYC), summing to 15 min.", "r²SCAN single point, 72 runs (97 atoms, 1 k-point, spin-polarised, charged cell): 19 to 61 s each on 16 vCPUs, summing to 33 min.", "Together these used 29 vCPU-hours."]}}